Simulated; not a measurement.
{"formula": "Fe(C3H6O)2(SCN)2", "space_group": "P-1", "property": "lattice thermal conductivity", "of": {"temperature_K": 600}, "method": {"name": "the phonons' Boltzmann equation with three-phonon, four-phonon and isotope scattering but none by spins, and wave-like tunnelling between branches, on forces from r²SCAN+rVV10", "program": "The DFT code, phono3py 4.13 and FourPhonon 1.3, with our own scripts for the force constants", "known_error": "In our tests near 300 K, some in PBEsol, crystals that were too anharmonic for this method or had imaginary modes came out at 0.3 to 4 times the measured value."}, "notes": ["The forces are those of the ferromagnetic state that was calculated, at 0 K. Heat that the spins carry is left out, and so is their scattering of phonons. That scattering would lower the lattice's part, above all where the spins are disordered. In our test at 300 K, MnF₂, MnO and MnTe, and NiO and Fe₂O₃ with a U, came out at 0.7 to 1.4 times their measured conductivities, but Cr₂O₃ at 3.4 times.", "An element's sites are numbered in the order in which the structure lists them.", "Wavevectors q are in the reciprocal axes of the conventional cell.", "The remaining notes are on the crystal's structure and ground state.", "Without a U, the gap in r²SCAN+rVV10 of a compound with moments on an open d shell can be several times too narrow.", "r²SCAN+rVV10 can choose the wrong magnetic order, or give one to a crystal that really has none."], "caution": "Some of these results are doubtful; see the notes after them.", "structure": {"cell": {"a": 5.646, "b": 7.476, "c": 7.644, "alpha": 108.08, "beta": 100.25, "gamma": 96.9}, "sites": [["N", "2i", 0.24, 0.895, 0.8428], ["H", "2i", 0.0359, 0.5577, 0.7559], ["H", "2i", 0.1505, 0.6199, 0.4453], ["H", "2i", 0.1558, 0.3534, 0.6432], ["H", "2i", 0.3975, 0.5421, 0.1676], ["H", "2i", 0.406, 0.7295, 0.0651], ["H", "2i", 0.4795, 0.7825, 0.3141], ["Fe", "1a", 0, 0, 0], ["C", "2i", -0.0081, 0.4027, 0.6805], ["C", "2i", 0.103, 0.6916, 0.1941], ["C", "2i", 0.3613, 0.6854, 0.1798], ["C", "2i", 0.4136, 0.8583, 0.7847], ["O", "2i", 0.0322, 0.2313, 0.893], ["S", "2i", 0.3421, 0.1925, 0.2914]], "relaxed_in": "r²SCAN+rVV10", "starting_structure": "a measured one from the Crystallography Open Database"}, "values": {"conductivity_W_per_m_K": null}, "ground_state": {"method": "r²SCAN+rVV10", "program": "dft", "energy_above_hull_meV_per_atom": 219, "magnetic_order": "ferromagnetic", "kind_of_order_is_decided_in_this_method": false}, "notes_on_the_results": {"notes": ["The conductivity isn't settled, since at 600 K the calculated widths of its phonons are on average 83.7% of their frequencies, counting none as over 100%, and we trust this perturbation theory only up to 8%. Without four-phonon scattering, whose calculated rates are unsure once they are so high, the mean width would be 17.7%. The fitted force constants give no imaginary phonon.", "Much of the heat would pass by tunnelling between modes, which this method overestimates in a crystal of weakly bound layers, chains or molecules. The solution itself came to 3.56 W/(m K), as a mean over directions. That and the figures below may be far off, and count as no values. In our tests, crystals that were too anharmonic mostly came out at 0.4 to 0.9 times their measured conductivities, but CuI at 4 times. The force constants were fitted to the forces in 142 randomly displaced supercells, with Born charges found by perturbation theory with PBEsol+U, on the crystal as relaxed in that, with a U of 3.5 eV on Fe.", "By direction, the solution came to 4.07 W/(m K) along a, 3.44 along b and 3.41 along c, and its principal values are 2.78, 3.40 and 4.49. The lowest lies 27° from the normal to a and c. The lowest isn't settled, since much of it is tunnelling between modes, which this method overestimates across weakly bound layers or chains. The middle principal value, 3.40, may be too high, since 100% of it is tunnelling between modes, which this method overestimates across weakly bound chains or molecules.", "The heat capacity is 2.46 MJ/(m³ K). In displacements as large as classical thermal motion's, the cubic forces are 22% of the harmonic ones. The strongest bonds set that figure, which says little of a loosely held atom. Over all the modes, most of which carry little heat, the phonons' widths are on average 83.7% of their frequencies, and would be 17.7% without four-phonon scattering. Four-phonon collisions make 88% of the scattering of those that carry the heat.", "Half of the heat is carried by phonons below 51 cm⁻¹, and nine tenths below 1678, in a spectrum that reaches 3173 and whose widest gap runs from 2145 to 3009. Half is carried by free paths of over 0.05 nm, in modes that hold 1.4% of the heat capacity. Half is carried by phonons that are faster than 1.6 km/s, and half by those that live longer than 0.05 ps. These medians follow whichever modes still carry the heat, so more scattering can raise them.", "By frequency, in steps of 500 cm⁻¹ from zero, the shares of the heat are 79, 8, 1, 7 and 5%. By branch, counted from the lowest at each wavevector, the first 6 carry 14, 16, 23, 3, 2 and 1%, and the other 75 together 41%.", "These are the 8 modes with the largest shares of the heat on this mesh of 245 wavevectors, each with its number of equivalent wavevectors, its frequency, speed and lifetime, and their joint share: branch 3 at q = (0, 0, 1/5), ×2, 32 cm⁻¹, 3.1 km/s, 0.17 ps, 13.6%; branch 1 at q = (1/7, 0, −1/5), ×2, 15 cm⁻¹, 1.6 km/s, 0.15 ps, 3.3%; branch 2 at q = (1/7, 0, 0), ×2, 21 cm⁻¹, 2.6 km/s, 0.04 ps, 2.2%; branch 67 at q = (0, 0, 1/5), ×2, 1678 cm⁻¹, 2.2 km/s, 0.28 ps, 2.0%; branch 3 at q = (1/7, 0, 0), ×2, 45 cm⁻¹, 4.9 km/s, 0.01 ps, 1.8%; branch 1 at q = (1/7, 0, 0), ×2, 13 cm⁻¹, 1.7 km/s, 0.06 ps, 1.6%; branch 4 at q = (2/7, 1/7, −2/5), ×2, 77 cm⁻¹, 1.5 km/s, 0.11 ps, 1.2%; branch 2 at q = (0, 1/7, 0), ×2, 12 cm⁻¹, 2.0 km/s, 0.05 ps, 1.1%. The modes nearest Γ also stand for the longer waves that the mesh misses, so their shares, and those of the lowest frequencies, depend on the mesh. The four-phonon rates are sampled at random, so the lifetime and share of a mode that is scattered mostly that way can be far off.", "It would be 5% higher without four-phonon scattering, the same with one isotope of each element, and the same by relaxation times, which treat every collision as resisting the flow. Tunnelling between modes gives 100% of it, or 3.6 W/(m K), which is left out of the shares of the heat above. In grains of 100 nm, whose walls scatter every phonon, it is 3.56 W/(m K), or 100% as much. That includes 3.6 W/(m K) of tunnelling, which was calculated again with the walls' scattering added to the modes' widths. Of the heat in those grains, tunnelling aside, half is carried below 51 cm⁻¹ and nine tenths below 1678, and the lowest three branches carry 53%. Tunnelling isn't calculated again for the mean values without four-phonon scattering and with one isotope of each element, but is held at 3.6 W/(m K).", "By the fitted force constants, the lowest optical mode at Γ is 58 cm⁻¹, with 59% of its kinetic energy on S and 25% on C (11% on C3); and the lowest mode of the waves that double the cell, at q = (0, 0, 1/2), is 23 cm⁻¹, moving the atoms mostly along b, with 33% of its kinetic energy on C, 25% on S, 18% on Fe and 11% on O. Under 40 cm⁻¹ the fit can be off by tens of cm⁻¹, and can hide a weak instability. A mode can be low because its atoms are heavy, so these shares needn't show which atom is held most loosely.", "At 600 K its phonons are strongly damped. Heat then also shifts their frequencies, which is left out, and can change the value by a third or more. The widths and the four-phonon share may be too high, and the conductivity too low, since the crystal has stiff bonds, with phonons up to 3173 cm⁻¹, and where such bonds swing, as in a molecular ion, this method can overstate four-phonon scattering. Hydrogen's zero-point motion is large, and its effect on the force constants is left out. In our test, r²SCAN gave LiH 1.5 times its measured conductivity, and NaH 3 times a pressed pellet's.", "In its harmonic spectrum, by frozen waves, a mode at Γ or on the zone's boundary is too soft, beside the calculation's noise, to be sure of its frequency or that it's real.", "The remaining notes are on the crystal's structure and ground state.", "Its volume ends 5% smaller than in the measured structure from which it began. The calculation leaves out thermal and zero-point expansion.", "The magnetic order is undecided, since the lowest states are too close to rank with confidence."]}, "run_times": {"this_property": ["Drawing of randomly displaced supercells: 5 s on 4 vCPUs (AMD EPYC).", "r²SCAN+rVV10 single point, 146 runs (spin-polarised): from 13 s (81 atoms, 9 k-points) to 4.6 min (135 atoms, 2×2×2 k-mesh) on 16 vCPUs, summing to 2.6 h.", "PBEsol+U single point, 2 runs (27 atoms, 36 k-points, spin-polarised): 6 to 11 s each on 16 vCPUs.", "PBEsol+U search for the lowest filling of the orbitals (27 atoms, 12 k-points, spin-polarised, light settings): 14 s on 4 vCPUs (Intel Xeon).", "PBEsol+U relaxation, 3 runs (27 atoms, spin-polarised): from 14 s (36 k-points, 2 steps) to 27 s (128 k-points, 2 steps) on 16 vCPUs, summing to 68 s.", "PBEsol+U single point with band energies, 3 runs (27 atoms, 128 k-points, spin-polarised): from 10 s (bands at 15 k-points) to 25 s (bands at 53 k-points) on 16 vCPUs, summing to 49 s.", "PBEsol+U DFPT permittivity and Born charges with their ground state (27 atoms, 48 k-points, further k-points of its own for the field's response, spin-polarised): 3.5 min on 16 vCPUs (Intel Xeon).", "phono3py and FourPhonon, phonon Boltzmann transport with three-phonon scattering and randomly sampled four-phonon processes, after a fit of force constants to given forces (27 atoms, 245 three-phonon q-points): 24 min on 16 vCPUs (AMD EPYC).", "Together these used 49 vCPU-hours."]}}